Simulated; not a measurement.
{"material": "Sb(0001) on Nb₂O₅(111) (B-type pentoxide structure)", "family": "metal films on oxides and halides", "design": {"metal": "Sb(0001)", "substrate": "Nb2O5(111)"}, "interface": "Sb(0001) on Nb₂O₅(111) (B-type pentoxide structure)", "metal_structure": "α-arsenic", "model": "A clean film on a clean face, at 0 K. It is strained to a common cell with at least six of its atoms to a layer, and never to a smaller one or a multiple of that, even where the two lattices match, so it usually meets the face at many different sites. The work of adhesion is the work to part them, or twice the metal's surface energy if that is less. The contact angle follows from it by the Young–Dupré equation.", "method": "r²SCAN+rVV10 with PAW at 450 eV, in the DFT code. The learned potential PET-MAD searched for the face's reconstruction and the film's placing, and DFT relaxed the lowest that it found, with the ceramic's lower half held and the film's outer layers rigid. There is no dipole correction. Each material's crystal and surface energy, and an insulator's band edges, were calculated once beforehand, and aren't among this design's timed runs.", "check_against_measurements": {"summary": "The work of adhesion was compared with published wetting, mostly read at second hand (Harding 1970, Ogino 1973, Li 1992, Gladkikh 2015, and others). Nearly all is of liquid drops, whose works were divided by 0.78, the median ratio of the liquids' measured tensions to the calculated surface energies. On 46 pairs, changes were 0.73 J/m² off, against 0.84 for predicting none, but changes of substrate alone were no better than predicting none, and Fe, Co and Ni on silica came out about 1 J/m² too low. So the least change is supported only for a change of metal. A single contact angle, fitted to all pairs, does better, at 0.60. Pairs that reacted in the laboratory were left out, though some are allowed here, such as Ti on MgO. The angle was not scored, and the height and the barrier are unchecked. Three pairs that were found later, on Y₂O₃ and BaTiO₃, were missed by 0.4 to 0.6 J/m², and leave those figures nearly as they are. Only 16 of the listed crystals were compared, so the rest are unchecked, as are films of Sb, Bi and compounds.", "properties": {"work of adhesion": {"bar": "missed, with an error in a change of 0.73 J/m² where at most 0.45 was allowed, and 73% of signs right where 80% were needed", "least_change_taken_as_resolved": "0.8 J/m²"}}, "failed": {"a work of adhesion's change between two substrates": "an error in a change of 0.68 J/m², against a bar of 0.45 and 0.60 for predicting no change"}}, "warnings": ["A barrier below about 1 eV may be no barrier at all, since r²SCAN's Fermi level stops near its own conduction edge, which lies up to 0.8 eV below HSE06's.", "There is no Hubbard U, and no spin unless the metal is a magnet, so electrons that pass to the oxide's cations are poorly described."], "work_of_adhesion_J_per_m2": 0.3, "work_to_part_J_per_m2": 0.3, "work_to_part_before_sides_relax_J_per_m2": 0.34, "work_to_part_by_PET_MAD_J_per_m2": 0.16, "given_back_as_sides_relax_J_per_m2": {"film": 0.0, "ceramic": 0.03}, "contact_angle_degrees": 90, "metal_surface_energy_J_per_m2": 0.3, "ceramic_surface_energy_mean_of_both_faces_J_per_m2": 0.99, "first_layer_above_highest_ceramic_atom_angstrom": 2.46, "first_layer_to_nearest_ceramic_atom": {"Sb–O": {"least_angstrom": 3.04, "mean_angstrom": 3.29, "film_atoms": 6, "film_atoms_near_the_least": 5, "near_means_within_angstrom": 0.35}, "Sb–Nb": {"least_angstrom": 3.34, "mean_angstrom": 3.88, "film_atoms": 6, "film_atoms_near_the_least": 2, "near_means_within_angstrom": 0.35}}, "in_the_top_angstrom_of_a_cell_of_the_bare_face": "5 O and 2 Nb", "area_angstrom2": 100.8, "film_principal_strains": [0.0618, -0.0248], "angle_as_laid_between_film_shortest_in_plane_bond_and_face_shortest_repeat_degrees": 0.0, "k_mesh": [4, 2, 1], "electron_barrier_with_HSE06_edges_eV": 0.79, "ceramic_HSE06_gap_on_its_mesh_eV": 4.18, "barrier_range_over_the_middle_atoms_eV": 0.36, "barrier_definition": "The bulk's HSE06 conduction edge, lined up on the electrostatic potential at the slab's middle atoms, less the slab's r²SCAN+rVV10 Fermi level. The range is the span of those atoms' line-ups. That span is between single sites of a thin, relaxed slab, and isn't the mean's error. In 173 test designs the innermost atoms alone moved the mean by at most about 0.25 eV.", "bulk_HSE06_and_r2SCAN_edges_seconds_on_16_CPUs": 34, "crystals": ["Nb₂O₅ is indexed in C2/c, with a = 12.775 Å, b = 4.868 Å, c = 5.549 Å, β = 105.1°, as DFT relaxed it. It started from the Crystallography Open Database's entry 1528678, which PET-MAD relaxed first.", "Sb is indexed in R-3m, with a = 4.328 Å, c = 11.344 Å, as DFT relaxed it. It started from the Crystallography Open Database's entry 9009655, which PET-MAD relaxed first."], "structure_relaxed_by_PET_MAD": {"cell_angstrom": [[-0.386, 7.371, 0.0], [-13.671, 0.0, 0.0], [0.0, 0.0, 32.333]], "elements": ["O", "O", "O", "O", "O", "O", "O", "O", "Nb", "Nb", "Nb", "Nb", "O", "O", "O", "O", "Nb", "Nb", "Nb", "Nb", "O", "O", "O", "O", "O", "O", "O", "O", "O", "O", "O", "O", "O", "O", "O", "O", "Nb", "Nb", "Nb", "Nb", "O", "O", "O", "O", "Nb", "Nb", "Nb", "Nb", "O", "O", "O", "O", "O", "O", "O", "O", "O", "O", "O", "O", "O", "O", "O", "O", "Nb", "Nb", "Nb", "Nb", "O", "O", "O", "O", "Nb", "Nb", "Nb", "Nb", "O", "O", "O", "O", "O", "O", "O", "O", "Sb", "Sb", "Sb", "Sb", "Sb", "Sb", "Sb", "Sb", "Sb", "Sb", "Sb", "Sb", "Sb", "Sb", "Sb", "Sb", "Sb", "Sb", "Sb", "Sb", "Sb", "Sb", "Sb", "Sb", "Sb", "Sb", "Sb", "Sb", "Sb", "Sb", "Sb", "Sb", "Sb", "Sb", "Sb", "Sb"], "positions_angstrom": [[-4.258, 1.034, 5.5], [-11.094, 1.034, 5.5], [-13.674, 7.089, 5.932], [-6.838, 7.089, 5.932], [-6.268, 2.934, 6.226], [-13.104, 2.934, 6.226], [-2.388, 2.813, 6.386], [-9.224, 2.813, 6.386], [-4.377, 2.632, 6.434], [-11.212, 2.632, 6.434], [-4.729, 6.618, 6.453], [-11.564, 6.618, 6.453], [-4.43, 4.895, 5.97], [-11.265, 4.895, 5.97], [-1.076, 5.018, 7.196], [-7.912, 5.018, 7.196], [-0.902, 3.211, 7.415], [-7.738, 3.211, 7.415], [-1.027, 6.946, 7.417], [-7.863, 6.946, 7.417], [-2.923, 7.046, 7.075], [-9.759, 7.046, 7.075], [-5.725, 6.429, 7.998], [-12.56, 6.429, 7.998], [-4.505, 2.026, 8.12], [-11.34, 2.026, 8.12], [-0.257, 1.318, 8.31], [-7.093, 1.318, 8.31], [-6.296, 3.811, 9.027], [-13.131, 3.811, 9.027], [-2.051, 3.158, 9.089], [-8.887, 3.158, 9.089], [-1.093, 6.174, 9.51], [-7.928, 6.174, 9.51], [-3.977, 5.498, 9.834], [-10.812, 5.498, 9.834], [-5.89, 5.501, 9.843], [-12.725, 5.501, 9.843], [-5.727, 1.869, 9.9], [-12.562, 1.869, 9.9], [-5.386, 0.139, 10.266], [-12.221, 0.139, 10.266], [-2.51, 0.739, 10.394], [-9.345, 0.739, 10.394], [-2.539, 6.383, 10.764], [-9.366, 6.388, 10.769], [-2.395, 2.778, 10.8], [-9.237, 2.784, 10.801], [-4.32, 2.752, 10.81], [-11.159, 2.757, 10.808], [-0.374, 2.079, 11.174], [-7.203, 2.085, 11.17], [-6.242, 5.092, 11.579], [-13.054, 5.112, 11.593], [-1.97, 4.44, 11.651], [-8.827, 4.45, 11.66], [-1.186, 6.958, 12.392], [-8.015, 6.948, 12.373], [-3.78, 6.177, 12.516], [-10.604, 6.195, 12.621], [-2.605, 1.817, 12.707], [-9.412, 1.824, 12.662], [-5.357, 1.232, 13.688], [-12.227, 1.229, 13.618], [-0.444, 1.342, 13.252], [-7.229, 1.344, 13.236], [-0.501, 5.07, 13.248], [-7.377, 5.071, 13.243], [-0.352, 3.259, 13.49], [-7.196, 3.259, 13.492], [-3.864, 3.447, 14.672], [-10.674, 3.379, 14.728], [-3.536, 1.667, 14.28], [-10.408, 1.655, 14.192], [-3.892, 5.579, 14.194], [-10.72, 5.63, 14.308], [-5.893, 5.471, 14.28], [-12.71, 5.451, 14.344], [-1.982, 5.337, 14.439], [-8.821, 5.347, 14.499], [-1.458, 1.224, 14.785], [-8.269, 1.179, 14.724], [-3.992, 7.177, 15.148], [-10.859, 7.3, 15.203], [-15.258, 5.527, 17.646], [-13.143, 9.191, 17.658], [-19.809, 5.509, 17.677], [-17.736, 9.195, 17.719], [-24.381, 5.454, 17.755], [-22.304, 9.201, 17.692], [-15.476, 10.402, 19.117], [-13.031, 6.705, 19.144], [-20.059, 10.4, 19.168], [-17.571, 6.691, 19.147], [-24.618, 10.347, 19.2], [-22.137, 6.698, 19.149], [-15.246, 7.793, 21.542], [-12.774, 4.107, 21.542], [-19.803, 7.793, 21.542], [-17.331, 4.107, 21.542], [-24.36, 7.793, 21.542], [-21.888, 4.107, 21.542], [-15.117, 5.336, 23.052], [-13.032, 9.022, 23.052], [-19.674, 5.336, 23.052], [-17.589, 9.022, 23.052], [-24.231, 5.336, 23.052], [-22.146, 9.022, 23.052], [-15.375, 10.25, 25.323], [-12.903, 6.564, 25.323], [-19.932, 10.25, 25.323], [-17.46, 6.564, 25.323], [-24.488, 10.25, 25.323], [-22.017, 6.564, 25.323], [-15.246, 7.793, 26.833], [-12.774, 4.107, 26.833], [-19.803, 7.793, 26.833], [-17.331, 4.107, 26.833], [-24.36, 7.793, 26.833], [-21.888, 4.107, 26.833]]}, "structure_relaxed_by_DFT": {"cell_angstrom": [[-0.386, 7.371, 0.0], [-13.671, 0.0, 0.0], [0.0, 0.0, 32.333]], "elements": ["O", "O", "O", "O", "O", "O", "O", "O", "Nb", "Nb", "Nb", "Nb", "O", "O", "O", "O", "Nb", "Nb", "Nb", "Nb", "O", "O", "O", "O", "O", "O", "O", "O", "O", "O", "O", "O", "O", "O", "O", "O", "Nb", "Nb", "Nb", "Nb", "O", "O", "O", "O", "Nb", "Nb", "Nb", "Nb", "O", "O", "O", "O", "O", "O", "O", "O", "O", "O", "O", "O", "O", "O", "O", "O", "Nb", "Nb", "Nb", "Nb", "O", "O", "O", "O", "Nb", "Nb", "Nb", "Nb", "O", "O", "O", "O", "O", "O", "O", "O", "Sb", "Sb", "Sb", "Sb", "Sb", "Sb", "Sb", "Sb", "Sb", "Sb", "Sb", "Sb", "Sb", "Sb", "Sb", "Sb", "Sb", "Sb", "Sb", "Sb", "Sb", "Sb", "Sb", "Sb", "Sb", "Sb", "Sb", "Sb", "Sb", "Sb", "Sb", "Sb", "Sb", "Sb", "Sb", "Sb"], "positions_angstrom": [[-4.258, 1.034, 5.5], [-11.094, 1.034, 5.5], [-13.674, 7.089, 5.932], [-6.838, 7.089, 5.932], [-6.268, 2.934, 6.226], [-13.104, 2.934, 6.226], [-2.388, 2.813, 6.386], [-9.224, 2.813, 6.386], [-4.377, 2.632, 6.434], [-11.212, 2.632, 6.434], [-4.729, 6.618, 6.453], [-11.564, 6.618, 6.453], [-4.43, 4.895, 5.97], [-11.265, 4.895, 5.97], [-1.076, 5.018, 7.196], [-7.912, 5.018, 7.196], [-0.902, 3.211, 7.415], [-7.738, 3.211, 7.415], [-1.027, 6.946, 7.417], [-7.863, 6.946, 7.417], [-2.923, 7.046, 7.075], [-9.759, 7.046, 7.075], [-5.725, 6.429, 7.998], [-12.56, 6.429, 7.998], [-4.505, 2.026, 8.12], [-11.34, 2.026, 8.12], [-0.257, 1.318, 8.31], [-7.093, 1.318, 8.31], [-6.296, 3.811, 9.027], [-13.131, 3.811, 9.027], [-2.051, 3.158, 9.089], [-8.887, 3.158, 9.089], [-1.093, 6.174, 9.51], [-7.928, 6.174, 9.51], [-3.977, 5.498, 9.834], [-10.812, 5.498, 9.834], [-5.89, 5.501, 9.843], [-12.725, 5.501, 9.843], [-5.727, 1.869, 9.9], [-12.562, 1.869, 9.9], [-5.386, 0.139, 10.266], [-12.221, 0.139, 10.266], [-2.51, 0.739, 10.394], [-9.345, 0.739, 10.394], [-2.542, 6.386, 10.777], [-9.368, 6.392, 10.784], [-2.397, 2.778, 10.812], [-9.238, 2.785, 10.808], [-4.322, 2.753, 10.811], [-11.16, 2.761, 10.806], [-0.369, 2.095, 11.147], [-7.196, 2.1, 11.144], [-6.248, 5.082, 11.566], [-13.051, 5.11, 11.586], [-1.967, 4.441, 11.631], [-8.832, 4.452, 11.642], [-1.186, 6.956, 12.354], [-8.014, 6.94, 12.333], [-3.782, 6.207, 12.476], [-10.598, 6.224, 12.602], [-2.56, 1.855, 12.717], [-9.376, 1.848, 12.655], [-5.328, 1.248, 13.646], [-12.209, 1.244, 13.514], [-0.455, 1.336, 13.24], [-7.215, 1.332, 13.225], [-0.504, 5.07, 13.254], [-7.394, 5.065, 13.245], [-0.344, 3.263, 13.491], [-7.2, 3.257, 13.492], [-3.903, 3.489, 14.589], [-10.71, 3.411, 14.65], [-3.552, 1.696, 14.294], [-10.444, 1.677, 14.154], [-3.91, 5.602, 14.163], [-10.73, 5.665, 14.307], [-5.922, 5.533, 14.234], [-12.731, 5.508, 14.333], [-2.0, 5.352, 14.391], [-8.838, 5.364, 14.48], [-1.418, 1.19, 14.77], [-8.219, 1.132, 14.69], [-3.997, 7.187, 15.111], [-10.869, 7.347, 15.166], [-15.24, 5.514, 17.588], [-13.142, 9.18, 17.589], [-19.828, 5.5, 17.608], [-17.732, 9.196, 17.627], [-24.387, 5.425, 17.693], [-22.314, 9.218, 17.647], [-15.489, 10.4, 19.068], [-13.045, 6.708, 19.107], [-20.079, 10.414, 19.129], [-17.594, 6.695, 19.079], [-24.647, 10.342, 19.181], [-22.165, 6.712, 19.101], [-15.225, 7.785, 21.426], [-12.753, 4.099, 21.426], [-19.782, 7.785, 21.426], [-17.31, 4.099, 21.426], [-24.338, 7.785, 21.426], [-21.867, 4.099, 21.426], [-15.096, 5.328, 22.936], [-13.011, 9.013, 22.936], [-19.653, 5.328, 22.936], [-17.568, 9.013, 22.936], [-24.21, 5.328, 22.936], [-22.124, 9.013, 22.936], [-15.353, 10.242, 25.207], [-12.882, 6.556, 25.207], [-19.91, 10.242, 25.207], [-17.439, 6.556, 25.207], [-24.467, 10.242, 25.207], [-21.996, 6.556, 25.207], [-15.225, 7.785, 26.717], [-12.753, 4.099, 26.717], [-19.782, 7.785, 26.717], [-17.31, 4.099, 26.717], [-24.338, 7.785, 26.717], [-21.867, 4.099, 26.717]]}, "run_times": ["search of a film's placings with PET-MAD (120 atoms): 95 s on 16 vCPUs (Intel Xeon).", "r²SCAN+rVV10 relaxation of a slab, 5 runs (36 to 120 atoms): 48 to 298 s each on 16 vCPUs (AMD EPYC, Intel Xeon).", "r²SCAN+rVV10 levels of a slab (120 atoms): 65 s on 16 vCPUs (AMD EPYC)."]}